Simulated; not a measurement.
{"series": "the reactions of one bond (at Zn24–O247, one of the stack's own Zn–O bonds) in a stack of amorphous Al₂O₃ on amorphous InGaZn₄O₇, by the reagent", "what_changes": "the reagent", "about": "These values are gathered from the members' own records, and the series may have further members that aren't given here. A pair of members is compared in the methods that have both. The methods disagree on it if two put it in opposite orders, each by more than any stated margin, and it's otherwise too close to tell if one is within that margin. Signs are counted likewise. A percentage is null where the mean size is within the margin. Agreement between methods doesn't show that they're right.", "quantities": [{"quantity": "the barrier from the start, in eV", "methods_and_checks": ["Plane-wave PAW DFT, with waves that fade out about a cutoff of 510 eV and end at 561, the one k-point (¼, ¼, ¼) and 0.01 eV of Gaussian smearing. A learned potential proposed each route, and r²SCAN and HSE06 each relaxed its ends and its elastic band, unless a member's note says otherwise. The other hybrids are single points on HSE06's path, and the other functionals on r²SCAN's. Each member has its own lowest route, so the partner atoms can differ, as well as what the series changes. A route has a start and an end. Each is this route's own local minimum, with the reactants or the products side by side, and their lowest form can lie well under it. Against 10 measured activation energies of H₂'s reaction with dangling bonds and of the H's loss, with zero-point terms, HSE06 was 0.35 eV off on average (16% of their size). That missed our marks, but beat predicting no change between like cases. The others' mean misses were: HISS 0.36 eV (17%), r²SCAN 0.39 eV (18%). At the Si and Ge of a channel, its barriers counted from H₂ in the gas were on average 0.33 eV too low (21%), and its energies to free an H atom 0.48 eV too high (18%). Some of the measured barriers count from H₂ dissolved in the oxide, which could move that first error by 0.1 eV (6%) either way. Those are all in Si, SiGe, SiC or SiO₂, and no other material's, passivant's or step's energy was checked."], "members": [{"member": "H₂", "note": "The step is Zn–O + H₂ → Zn–H + H–O. The two paths differ in whether Zn64–O90 changes, so some of the functionals' spread may come from that.", "HSE06": 1.58, "HISS": 1.76, "r²SCAN": 1.64, "r²SCAN+rVV10": 1.63, "RPBE": 1.48}, {"member": "H₂O", "note": "The step is Zn–O + H₂O → Zn–OH + H–O.", "HSE06": 1.45, "HISS": 1.4, "r²SCAN": 1.39, "r²SCAN+rVV10": 1.39, "RPBE": 1.5}], "agreement": {"margin": 0.05, "all methods": {"on_each_member's_sign": {"agree": 2, "disagree": 0}, "on_each_pair's_order": {"agree": 0, "disagree": 0, "too_close_to_tell": 1}}, "HISS against HSE06": {"on_each_member's_sign": {"agree": 2, "disagree": 0}, "on_each_pair's_order": {"agree": 1, "disagree": 0}, "mean_difference": 0.065, "mean_absolute_difference_as_percent_of_the_mean_size": 7.6, "mean_absolute_difference_in_changes_between_members_as_percent_of_their_mean_size": 176.9}, "r²SCAN against HSE06": {"on_each_member's_sign": {"agree": 2, "disagree": 0}, "on_each_pair's_order": {"agree": 1, "disagree": 0}, "mean_difference": 0.0, "mean_absolute_difference_as_percent_of_the_mean_size": 4.0, "mean_absolute_difference_in_changes_between_members_as_percent_of_their_mean_size": 92.3}, "r²SCAN+rVV10 against HSE06": {"on_each_member's_sign": {"agree": 2, "disagree": 0}, "on_each_pair's_order": {"agree": 1, "disagree": 0}, "mean_difference": -0.005, "mean_absolute_difference_as_percent_of_the_mean_size": 3.6, "mean_absolute_difference_in_changes_between_members_as_percent_of_their_mean_size": 84.6}, "RPBE against HSE06": {"on_each_member's_sign": {"agree": 2, "disagree": 0}, "on_each_pair's_order": {"agree": 0, "disagree": 0, "too_close_to_tell": 1}, "mean_difference": -0.025, "mean_absolute_difference_as_percent_of_the_mean_size": 5.0, "mean_absolute_difference_in_changes_between_members_as_percent_of_their_mean_size": 115.4}}}, {"quantity": "the reverse barrier, in eV", "methods_and_checks": ["Plane-wave PAW DFT, with waves that fade out about a cutoff of 510 eV and end at 561, the one k-point (¼, ¼, ¼) and 0.01 eV of Gaussian smearing. A learned potential proposed each route, and r²SCAN and HSE06 each relaxed its ends and its elastic band, unless a member's note says otherwise. The other hybrids are single points on HSE06's path, and the other functionals on r²SCAN's. Each member has its own lowest route, so the partner atoms can differ, as well as what the series changes. A route has a start and an end. Each is this route's own local minimum, with the reactants or the products side by side, and their lowest form can lie well under it. Against 10 measured activation energies of H₂'s reaction with dangling bonds and of the H's loss, with zero-point terms, HSE06 was 0.35 eV off on average (16% of their size). That missed our marks, but beat predicting no change between like cases. The others' mean misses were: HISS 0.36 eV (17%), r²SCAN 0.39 eV (18%). At the Si and Ge of a channel, its barriers counted from H₂ in the gas were on average 0.33 eV too low (21%), and its energies to free an H atom 0.48 eV too high (18%). Some of the measured barriers count from H₂ dissolved in the oxide, which could move that first error by 0.1 eV (6%) either way. Those are all in Si, SiGe, SiC or SiO₂, and no other material's, passivant's or step's energy was checked."], "members": [{"member": "H₂", "note": "The step is Zn–O + H₂ → Zn–H + H–O. The two paths differ in whether Zn64–O90 changes, so some of the functionals' spread may come from that.", "HSE06": 0.34, "HISS": 0.42, "r²SCAN": 0.36, "r²SCAN+rVV10": 0.37, "RPBE": 0.25}, {"member": "H₂O", "note": "The step is Zn–O + H₂O → Zn–OH + H–O.", "HSE06": 1.29, "HISS": 1.26, "r²SCAN": 1.28, "r²SCAN+rVV10": 1.29, "RPBE": 1.37}], "agreement": {"margin": 0.05, "all methods": {"on_each_member's_sign": {"agree": 2, "disagree": 0}, "on_each_pair's_order": {"agree": 1, "disagree": 0}}, "HISS against HSE06": {"on_each_member's_sign": {"agree": 2, "disagree": 0}, "on_each_pair's_order": {"agree": 1, "disagree": 0}, "mean_difference": 0.025, "mean_absolute_difference_as_percent_of_the_mean_size": 6.7, "mean_absolute_difference_in_changes_between_members_as_percent_of_their_mean_size": 11.6}, "r²SCAN against HSE06": {"on_each_member's_sign": {"agree": 2, "disagree": 0}, "on_each_pair's_order": {"agree": 1, "disagree": 0}, "mean_difference": 0.005, "mean_absolute_difference_as_percent_of_the_mean_size": 1.8, "mean_absolute_difference_in_changes_between_members_as_percent_of_their_mean_size": 3.2}, "r²SCAN+rVV10 against HSE06": {"on_each_member's_sign": {"agree": 2, "disagree": 0}, "on_each_pair's_order": {"agree": 1, "disagree": 0}, "mean_difference": 0.015, "mean_absolute_difference_as_percent_of_the_mean_size": 1.8, "mean_absolute_difference_in_changes_between_members_as_percent_of_their_mean_size": 3.2}, "RPBE against HSE06": {"on_each_member's_sign": {"agree": 2, "disagree": 0}, "on_each_pair's_order": {"agree": 1, "disagree": 0}, "mean_difference": -0.005, "mean_absolute_difference_as_percent_of_the_mean_size": 10.4, "mean_absolute_difference_in_changes_between_members_as_percent_of_their_mean_size": 17.9}}}, {"quantity": "the reaction energy, in eV", "methods_and_checks": ["Plane-wave PAW DFT, with waves that fade out about a cutoff of 510 eV and end at 561, the one k-point (¼, ¼, ¼) and 0.01 eV of Gaussian smearing. A learned potential proposed each route, and r²SCAN and HSE06 each relaxed its ends and its elastic band, unless a member's note says otherwise. The other hybrids are single points on HSE06's path, and the other functionals on r²SCAN's. Each member has its own lowest route, so the partner atoms can differ, as well as what the series changes. A route has a start and an end. Each is this route's own local minimum, with the reactants or the products side by side, and their lowest form can lie well under it. Against 10 measured activation energies of H₂'s reaction with dangling bonds and of the H's loss, with zero-point terms, HSE06 was 0.35 eV off on average (16% of their size). That missed our marks, but beat predicting no change between like cases. The others' mean misses were: HISS 0.36 eV (17%), r²SCAN 0.39 eV (18%). At the Si and Ge of a channel, its barriers counted from H₂ in the gas were on average 0.33 eV too low (21%), and its energies to free an H atom 0.48 eV too high (18%). Some of the measured barriers count from H₂ dissolved in the oxide, which could move that first error by 0.1 eV (6%) either way. Those are all in Si, SiGe, SiC or SiO₂, and no other material's, passivant's or step's energy was checked."], "members": [{"member": "H₂", "note": "The step is Zn–O + H₂ → Zn–H + H–O. The two paths differ in whether Zn64–O90 changes, so some of the functionals' spread may come from that.", "HSE06": 1.24, "HISS": 1.34, "r²SCAN": 1.28, "r²SCAN+rVV10": 1.26, "RPBE": 1.24}, {"member": "H₂O", "note": "The step is Zn–O + H₂O → Zn–OH + H–O.", "HSE06": 0.16, "HISS": 0.14, "r²SCAN": 0.11, "r²SCAN+rVV10": 0.1, "RPBE": 0.14}], "agreement": {"margin": 0.05, "all methods": {"on_each_member's_sign": {"agree": 2, "disagree": 0}, "on_each_pair's_order": {"agree": 1, "disagree": 0}}, "HISS against HSE06": {"on_each_member's_sign": {"agree": 2, "disagree": 0}, "on_each_pair's_order": {"agree": 1, "disagree": 0}, "mean_difference": 0.04, "mean_absolute_difference_as_percent_of_the_mean_size": 8.6, "mean_absolute_difference_in_changes_between_members_as_percent_of_their_mean_size": 11.1}, "r²SCAN against HSE06": {"on_each_member's_sign": {"agree": 2, "disagree": 0}, "on_each_pair's_order": {"agree": 1, "disagree": 0}, "mean_difference": -0.005, "mean_absolute_difference_as_percent_of_the_mean_size": 6.4, "mean_absolute_difference_in_changes_between_members_as_percent_of_their_mean_size": 8.3}, "r²SCAN+rVV10 against HSE06": {"on_each_member's_sign": {"agree": 2, "disagree": 0}, "on_each_pair's_order": {"agree": 1, "disagree": 0}, "mean_difference": -0.02, "mean_absolute_difference_as_percent_of_the_mean_size": 5.7, "mean_absolute_difference_in_changes_between_members_as_percent_of_their_mean_size": 7.4}, "RPBE against HSE06": {"on_each_member's_sign": {"agree": 2, "disagree": 0}, "on_each_pair's_order": {"agree": 1, "disagree": 0}, "mean_difference": -0.01, "mean_absolute_difference_as_percent_of_the_mean_size": 1.4, "mean_absolute_difference_in_changes_between_members_as_percent_of_their_mean_size": 1.9}}}, {"quantity": "the top's height over the separated reactants, with the site neutral, any molecule in the gas and any carrier at the band edge of amorphous InGaZn₄O₇, in eV", "methods_and_checks": ["Plane-wave PAW DFT, with waves that fade out about a cutoff of 510 eV and end at 561, the one k-point (¼, ¼, ¼) and 0.01 eV of Gaussian smearing. A learned potential proposed each route, and r²SCAN and HSE06 each relaxed its ends and its elastic band, unless a member's note says otherwise. The other hybrids are single points on HSE06's path, and the other functionals on r²SCAN's. Each member has its own lowest route, so the partner atoms can differ, as well as what the series changes. A route has a start and an end. Each is this route's own local minimum, with the reactants or the products side by side, and their lowest form can lie well under it. Against 10 measured activation energies of H₂'s reaction with dangling bonds and of the H's loss, with zero-point terms, HSE06 was 0.35 eV off on average (16% of their size). That missed our marks, but beat predicting no change between like cases. The others' mean misses were: HISS 0.36 eV (17%), r²SCAN 0.39 eV (18%). At the Si and Ge of a channel, its barriers counted from H₂ in the gas were on average 0.33 eV too low (21%), and its energies to free an H atom 0.48 eV too high (18%). Some of the measured barriers count from H₂ dissolved in the oxide, which could move that first error by 0.1 eV (6%) either way. Those are all in Si, SiGe, SiC or SiO₂, and no other material's, passivant's or step's energy was checked."], "members": [{"member": "H₂", "note": "The step is Zn–O + H₂ → Zn–H + H–O. The two paths differ in whether Zn64–O90 changes, so some of the functionals' spread may come from that.", "HSE06": 2.31, "HISS": 2.43, "r²SCAN": 2.26, "r²SCAN+rVV10": 2.13, "RPBE": 2.56}, {"member": "H₂O", "note": "The step is Zn–O + H₂O → Zn–OH + H–O.", "HSE06": 2.15, "HISS": 2.07, "r²SCAN": 1.78, "r²SCAN+rVV10": 1.5, "RPBE": 2.85}], "agreement": {"margin": 0.05, "all methods": {"on_each_member's_sign": {"agree": 2, "disagree": 0}, "on_each_pair's_order": {"agree": 0, "disagree": 1}}, "HISS against HSE06": {"on_each_member's_sign": {"agree": 2, "disagree": 0}, "on_each_pair's_order": {"agree": 1, "disagree": 0}, "mean_difference": 0.02, "mean_absolute_difference_as_percent_of_the_mean_size": 4.5, "mean_absolute_difference_in_changes_between_members_as_percent_of_their_mean_size": 125.0}, "r²SCAN against HSE06": {"on_each_member's_sign": {"agree": 2, "disagree": 0}, "on_each_pair's_order": {"agree": 1, "disagree": 0}, "mean_difference": -0.21, "mean_absolute_difference_as_percent_of_the_mean_size": 9.4, "mean_absolute_difference_in_changes_between_members_as_percent_of_their_mean_size": 200.0}, "r²SCAN+rVV10 against HSE06": {"on_each_member's_sign": {"agree": 2, "disagree": 0}, "on_each_pair's_order": {"agree": 1, "disagree": 0}, "mean_difference": -0.415, "mean_absolute_difference_as_percent_of_the_mean_size": 18.6, "mean_absolute_difference_in_changes_between_members_as_percent_of_their_mean_size": 293.7}, "RPBE against HSE06": {"on_each_member's_sign": {"agree": 2, "disagree": 0}, "on_each_pair's_order": {"agree": 0, "disagree": 1}, "mean_difference": 0.475, "mean_absolute_difference_as_percent_of_the_mean_size": 21.3, "mean_absolute_difference_in_changes_between_members_as_percent_of_their_mean_size": 281.2}}}]}